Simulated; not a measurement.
{"formula": "HfTiO4", "space_group": "I4_1/a", "property": "orbital make-up of the electronic states", "method": {"name": "r²SCAN, with Löwdin's projections of the states", "program": "our DFT code", "known_error": "In our tests on 61 crystals, our DFT code and VASP agreed within 0.05 eV on a centre and 1 point on a share nine times in ten, but another choice of orbitals often changes a share by 10 to 60% of itself, and typically moves a centre by 0.1 eV, or by 0.3 for an early metal's d and 0.7 for a metal's p."}, "notes": ["Our DFT code projects the states on free atoms' orbitals, made orthogonal by Löwdin's method, and our own script averages over energy, so counts and shares are approximate.", "A shell's centre is the mean energy of the middle 80% of its filled states, over all its element's atoms, and its marks are the means around their 10% and 90% points. Its count includes its share of the bonds, so a formally empty shell has one too.", "What a shell has below the lowest energy that is counted, as in the 2s bands of N, O and F, is left out, so its count can be short.", "Energies are from the valence-band top, and states are counted down to −12 eV. A shell may have gaps between its marks, so its centre is a mean and needn't be a level. Weight in a distant band can pull a mark far out, and the centre too.", "The shares of the highest filled and the lowest empty state are means over any states that are degenerate with them. Those within 0.3 eV can differ, since a flatter band nearby can outweigh that state.", "The rest of the states lies in shells that aren't named, such as most elements' outer s, or in no orbital, as between the atoms. Most metals' empty p shells aren't projected on, so their neighbours' counts and shares take in part of that weight.", "These states are calculated without spin–orbit coupling, which would split Hf 5d.", "The remaining notes are on the crystal's structure and ground state.", "In a wide-gap oxide of Ti, V, Nb, Ta, Mo or W, the gap in r²SCAN is typically 0 to 15% below the measured edge of absorption, by our tests."], "values": {"filled_shells": {"Hf 5d": {"electrons_per_atom": 1.6, "centre_eV": -3.53, "lower_mark_eV": -4.8, "upper_mark_eV": -1.3}, "Ti 3d": {"electrons_per_atom": 2.0, "centre_eV": -3.07, "lower_mark_eV": -4.6, "upper_mark_eV": -1.4}, "O 2p": {"electrons_per_atom": 4.9, "centre_eV": -2.46, "lower_mark_eV": -4.5, "upper_mark_eV": -0.6}}, "shares_within_0.3_eV_of_the_valence_band_top_percent": {"O 2p": 95, "Hf 5d": 2, "Ti 3d": 2, "the rest": 1}, "shares_within_0.3_eV_of_the_conduction_band_bottom_percent": {"Ti 3d": 81, "O 2p": 9, "Hf 5d": 7, "the rest": 3}, "shares_of_the_highest_filled_state_percent": {"O 2p": 98, "the rest": 1}, "shares_of_the_lowest_empty_state_percent": {"Ti 3d": 82, "Hf 5d": 10, "O 2p": 6, "the rest": 2}}, "structure": {"origin_choice": 2, "cell": {"a": 4.944, "c": 10.421}, "sites": [["Hf", "4a", 0, 0.25, 0.125], ["Ti", "4b", 0, 0.25, 0.625], ["O", "16f", 0.1862, 0.0172, 0.2885]], "relaxed_in": "r²SCAN", "starting_structure": "a calculated one from the Alexandria database"}, "ground_state": {"method": "r²SCAN", "program": "our DFT code", "energy_above_hull_meV_per_atom": 19, "magnetic_order": "none"}, "run_times": {"this_property": ["Our DFT code, r²SCAN single point with density of states (12 atoms, 6×6×6 k-mesh, 13×13×13 k-mesh for the density of states): 16 s on 16 vCPUs (AMD EPYC)."]}}